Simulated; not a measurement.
{"formula": "RbBiGeS4", "space_group": "P2_1/c", "property": "the gap in a hybrid made for molecules, with unscreened exchange at long range", "method": {"name": "a long-range corrected hybrid, starting from the crystal as relaxed in r²SCAN+rVV10", "program": "dft", "settings": {"hybrid": "CAM-B3LYP"}, "run_in": "CAM-B3LYP", "as_run": ["The DFT code calculated the crystal as relaxed in r²SCAN+rVV10, with no atom moved, in CAM-B3LYP, which has 19% exact exchange at short range and 65% at long range, with parameters fitted to molecules."], "in_general": "CAM-B3LYP (Yanai et al., 2004) and LC-ωPBE (Vydrov and Scuseria, 2006) lack a crystal's screening. Spin–orbit coupling and zero-point motion are left out. Allowing for those, in our tests CAM-B3LYP's gaps were 1 to 3 eV too wide in semiconductors and main-group oxides, and LC-ωPBE's 4 to 5, reaching 5 and 7 with partly filled d shells. CAM-B3LYP was within about 1 eV in alkali halides and alkaline-earth fluorides. The DFT code gives the levels and the moments. Our own scripts find the band edges, taking levels between the k-mesh's points from a like hybrid of shorter range.", "caveats": ["Spin–orbit coupling, which is left out, may narrow this gap. In our tests on 266 insulators with bismuth, pooled over methods from PBE and r²SCAN to hybrids and G₀W₀, it took 0.45 eV off the gap in the median, and up to 1.7."]}, "notes": ["The DFT code calculated the crystal as relaxed in r²SCAN+rVV10, with no atom moved, in CAM-B3LYP, which has 19% exact exchange at short range and 65% at long range, with parameters fitted to molecules."], "values": {"band_gap_by_CAM-B3LYP_in_eV": 5.14}, "structure": {"cell": {"a": 6.57, "b": 6.784, "c": 17.804, "beta": 108.32}, "sites": [["Rb", "4e", 0.225, 0.2505, 0.466], ["Bi", "4e", 0.2626, 0.2052, 0.2205], ["Ge", "4e", 0.2936, 0.7306, 0.8413], ["S", "4e", 0.0859, 0.7527, 0.4167], ["S", "4e", 0.0858, 0.6734, 0.7174], ["S", "4e", 0.4735, 0.5124, 0.1355], ["S", "4e", 0.5025, 0.0037, 0.1445]], "relaxed_in": "r²SCAN+rVV10", "starting_structure": "a measured one from the Crystallography Open Database"}, "notes_on_the_results": {"notes": ["Band gap (CAM-B3LYP): 5.14 eV, indirect, from a point near k = (0.21, 0.17, −0.46) to the zone-boundary point k = (0.5, 0, 0). The least direct gap is 5.32 eV, at the zone-boundary point k = (0.5, 0, 0). Spin–orbit coupling, which is left out, may narrow this gap. In our tests on 266 insulators with bismuth, pooled over methods from PBE and r²SCAN to hybrids and G₀W₀, it took 0.45 eV off the gap in the median, and up to 1.7. r²SCAN+rVV10's own gap is 2.11 eV, and its least direct gap is 2.21 eV. Here k is in the reciprocal axes of the conventional cell."]}, "run_times": {"this_calculation": ["CAM-B3LYP single point (28 atoms, 18 k-points): 6.3 min on 32 vCPUs (AMD EPYC).", "The DFT code, double-range-separated hybrid single point with band energies (28 atoms, 18 k-points, bands at 7 k-points): 3.3 min on 32 vCPUs (AMD EPYC).", "Together these used 5.1 vCPU-hours."]}}